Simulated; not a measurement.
{"formula": "Ba2MgF6", "space_group": "P2_1/c", "property": "relaxed structure and formation energy", "method": {"name": "r²SCAN", "program": "dft", "known_error": "On oxides and halides in our tests, it missed measured formation enthalpies by 0.07 eV per atom and volumes by 1% on average. Its competing phases and elements may have used any of our builds. Put on one zero, their energies agreed within 0.13 meV per atom in nine of ten, but about one magnetic run in fifty ended in another state."}, "notes": ["A learned potential took the relaxation's first steps, and DFT finished it. No distortion of lower symmetry was looked for, except any that an order of spins or orbitals brings, so the crystal may be unstable against one.", "The hull is built from a list of measured and predicted phases of these elements, in the same method. Most of those were relaxed by a learned potential and then loosely by DFT, which in a few left the potential's cell as it was.", "A label such as F1 counts that element's sites, in the structure's order.", "The formation energy is relative to bcc Ba, hcp Mg and F₂ molecules.", "The gap of a halide in r²SCAN is typically 25 to 35% too narrow, by our tests."], "structure": {"cell": {"a": 5.588, "b": 6.8, "c": 9.452, "beta": 121.46}, "sites": [["Ba", "4e", 0.2806, 0.0923, 0.7374], ["Mg", "2a", 0, 0, 0], ["F", "4e", 0.1377, 0.0397, 0.2357], ["F", "4e", 0.1961, 0.7368, 0.0566], ["F", "4e", 0.336, 0.1414, 0.0378]], "relaxed_in": "r²SCAN", "before_relaxation": {"source": "a calculated one from the Alexandria database", "space_group": "P2_1/c", "cell": {"a": 5.814, "b": 6.835, "c": 9.674, "beta": 122.22}, "sites": [["Ba", "4e", 0.2783, 0.093, 0.7422], ["Mg", "2a", 0, 0, 0], ["F", "4e", 0.1221, 0.0428, 0.232], ["F", "4e", 0.1966, 0.7346, 0.0604], ["F", "4e", 0.3332, 0.1413, 0.0427]]}}, "values": {"formation_energy_eV_per_atom": -4.024, "energy_above_hull_meV_per_atom": 51, "cohesive_energy_eV_per_atom": 5.25, "band_gap_eV": 7.81, "gap_is_direct": false, "least_direct_gap_eV": 7.88, "density_g_per_cm3": 4.48, "volume_Å3_per_atom": 17.02, "magnetic_order": "none", "dimensions_of_bonding": 3, "is_polar": false, "nearest_neighbours_Å": {"Mg–F": 1.96, "Ba–F": 2.62}, "neighbours": {"Ba": "9 F (8 at 2.62 to 2.84 and 1 at 3.25 Å)", "Mg": "6 F (2 at 1.96, 2 at 1.97 and 2 at 2.02 Å) [MgF₆ octahedron]", "F1": "1 Mg at 1.96 Å and 3 Ba (1 at 2.62, 1 at 2.64 and 1 at 3.25 Å)", "F2": "1 Mg at 2.02 Å and 3 Ba (1 at 2.70, 1 at 2.78 and 1 at 2.84 Å)", "F3": "1 Mg at 1.97 Å and 3 Ba (1 at 2.62, 1 at 2.71 and 1 at 2.75 Å)"}, "shortest_distances_of_other_pairs_Å": {"Ba–Mg": 3.39}, "lowest_mixture_of_other_formulas": [{"formula": "Ba2Mg3F10", "space_group": "C2/m", "share_of_atoms": 0.556, "formation_energy_eV_per_atom": -3.988, "structure_is_from": "the Materials Project"}, {"formula": "BaF2", "space_group": "Fm-3m", "share_of_atoms": 0.444, "formation_energy_eV_per_atom": -4.183, "structure_is_from": "the Materials Project"}], "energy_above_that_mixture_meV_per_atom": 51}, "notes_on_the_results": {"notes": ["Through its 9 F, Ba shares faces with 2 Ba and 2 Mg, edges with 2 Ba and 1 Mg, and corners with 8 Ba and 1 Mg. Through its 6 F, Mg shares faces with 4 Ba, edges with 2 Ba, and corners with 2 Ba.", "Another structure of this formula, one from Alexandria in space group I4/mmm, lies 44 meV per atom below the crystal. That structure has a formation energy of −4.068 eV per atom and 14.8 Å³ per atom, and is listed with 9 atoms in its primitive cell. On its own mesh of k-points, that structure's gap is 7.6 eV in r²SCAN.", "No moments survive from a start with parallel spins.", "The band gap is indirect, from a point near k = (0.27, 0.41, −0.09) to Γ. The least direct gap lies at Γ. Here k is in the reciprocal axes of the conventional cell."]}, "run_times": {"relaxation_and_ground_state": ["The learned potential PET-MAD, first guess at the structure, which DFT may not use (18 atoms): 13 s on 4 vCPUs (AMD EPYC).", "r²SCAN single point (18 atoms, 36 k-points, spin-polarised): 13 s on 4 vCPUs (AMD EPYC).", "r²SCAN single point (18 atoms, 126 k-points): 9 s on 16 vCPUs (AMD EPYC).", "r²SCAN relaxation (18 atoms, 36 k-points, 5 steps): 7 s on 16 vCPUs (AMD EPYC).", "r²SCAN single point with band energies (18 atoms, 36 k-points, bands at 83 k-points): 15 s on 16 vCPUs (AMD EPYC).", "r²SCAN single point with band energies (18 atoms, 36 k-points, bands at 28 k-points): 17 s on 4 vCPUs (AMD EPYC).", "Together these used 11 vCPU-minutes."]}}